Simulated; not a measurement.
{"formula": "Y2Pt3GaAl4", "space_group": "P-4m2", "property": "Bader charges", "method": {"name": "r²SCAN, with Bader's analysis of the density", "program": "our DFT code", "known_error": "In our tests on over 100 crystals, our DFT code's and VASP's mean charges of an element differed by 0.01 e in the median, and by about 0.3 e at most, in perchlorates, where our DFT code's match a calculation with all the electrons."}, "notes": ["Sites are numbered by element in the order of the structure's list, and are given only where an element's atoms differ by 0.05 e or more.", "A Bader charge is not an oxidation state: in a salt it's usually smaller, and in an alloy it also counts how the atoms share the space.", "Our own script averages the atoms' charges, and gives any maximum of the density on a bond between two like atoms of a non-metal or metalloid to those atoms.", "Electrons between the atoms, as in an electride, count as an atom's unless the density has a maximum there.", "The values leave out spin–orbit coupling."], "structure": {"cell": {"a": 4.173, "c": 10.581}, "sites": [["Y", "2g", 0, 0.5, 0.2514], ["Pt", "1a", 0, 0, 0], ["Pt", "2g", 0, 0.5, 0.6328], ["Ga", "1b", 0.5, 0.5, 0], ["Al", "1c", 0.5, 0.5, 0.5], ["Al", "1d", 0, 0, 0.5], ["Al", "2g", 0, 0.5, 0.8624]], "relaxed_in": "r²SCAN", "starting_structure": "a calculated one from the Alexandria database"}, "values": {"mean_charges_e": {"Y": 1.78, "Pt": -3.22, "Ga": -0.91, "Al": 1.75}, "charges_of_unlike_sites_e": {"Pt1": -2.55, "Pt2": -3.56, "Al1": 1.89, "Al2": 1.87, "Al3": 1.61}, "mean_basin_volumes_Å3": {"Y": 15.8, "Pt": 33.6, "Ga": 21.3, "Al": 7.6}}, "ground_state": {"method": "r²SCAN", "program": "our DFT code", "energy_above_hull_meV_per_atom": 47, "magnetic_order": "none"}, "run_times": {"this_property": ["Our DFT code, r²SCAN single point with Bader charges (10 atoms, 486 k-points): 37 s on 4 vCPUs (AMD EPYC)."]}}